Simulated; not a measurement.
{"formula": "Co2PdSe4", "space_group": "Fd-3m", "property": "optical response and colour of a metal", "method": {"name": "r²SCAN", "program": "dft", "known_error": "In our tests on 21 metals, its reflectance near 633 nm missed the measured one by 4 percentage points in the median, but by 19 to 28 in copper, TiN and AuAl₂, and in an earlier test by 38 in VN."}, "notes": ["The spectrum is that of independent particles, without local fields or spin–orbit coupling. The free electrons' damping isn't calculated, but taken as 0.1 eV. The transitions between bands are smeared by 0.1 eV, and their lifetimes, which would smooth peaks and dips, are left out.", "A reflectance is a flat surface's at normal incidence, and the colour is that of its mirror reflection in daylight. They and ε are means over polarisations. The film is free-standing and has that mean ε, and the sunlight is AM1.5G. The sphere is far smaller than the wavelength, and a value for a range is a mean over photon energy. The dip is the lowest clear local minimum from 390 to 750 nm, and its place is only rough.", "The lowest plasmon is taken as the first energy at which ε₁ rises through zero with an ε₂ under 2, or under 5 if that zero is sharp. The strongest peak of energy loss can lie far higher."], "caution": "The crystal's structure or ground state is in some doubt; see the notes after the results.", "structure": {"origin_choice": 2, "cell": {"a": 10.06}, "sites": [["Co", "16c", 0, 0, 0], ["Pd", "8b", 0.375, 0.375, 0.375], ["Se", "32e", 0.2353, 0.2353, 0.2353]], "relaxed_in": "r²SCAN", "starting_structure": "a calculated one from the Alexandria database"}, "values": {"unscreened_plasma_energy_of_free_electrons_eV": 2.7, "lowest_plasmon_eV": 5.01, "interband_onset_eV": null, "reflectance_percent": {"450 nm": 45, "550 nm": 51, "633 nm": 48, "650 nm": 48}, "permittivity_at_633_nm": {"ε1": 5.6, "ε2": 18}, "dip_in_reflectance": {"wavelength_nm": 440, "reflectance_percent": 44}, "interband_ε2": {"0.5 eV": 47, "0.75 eV": 31, "1 eV": 11, "1.25 eV": 14, "1.5 eV": 18, "2 eV": 18, "3 eV": 12, "5 eV": 2.8}, "colour_CIELAB": {"L*": 76, "a*": -3, "b*": 4, "C*": 5}, "sunlight_absorbed_by_an_opaque_piece_percent": 50, "daylight_through_a_10_nm_film_percent": 25, "absorption_of_a_small_sphere_in_water_um2_per_um3": {"400 to 700 nm": 16, "700 to 1350 nm": 7.1}, "mean_interband_ε2_from_800_to_2500_nm": 22}, "ground_state": {"method": "r²SCAN", "program": "dft", "energy_above_hull_meV_per_atom": 8, "magnetic_order": "none"}, "notes_on_the_results": {"notes": ["The mean ε₁ first rises through zero at 1.06 eV, but with an ε₂ of 10 that is too damped to count as a plasmon. The lowest zero that is sharp, or has little loss, is the plasmon at 5.01 eV.", "Up to 8 eV, the mean ε₂ of the transitions between bands has local peaks of 19 at 2.1 eV and 5.1 at 6.3 eV. It is already over 1 at 0.3 eV, the lowest energy that is looked at, so no onset is given. A clear window, in which it stays under 1 just above the plasmon, is looked for only where the plasmon lies under 5 eV.", "Between 0.5 and 5 eV, a small sphere of it in water absorbs with its most prominent peak at 4.60 eV, where its cross-section for each volume is 120 μm² per μm³ and ε is −2.4 + 3.8i. The sphere's plasmon needs ε₁ near −3.5 and a small ε₂.", "The remaining notes are on the crystal's structure and ground state.", "Learned potentials relaxed some other structures of this formula and put them higher, and DFT didn't calculate them, so one may still be lower."]}, "run_times": {"this_property": ["r²SCAN single point with independent-particle optics (14 atoms, 6×6×6 k-mesh, 223 bands, k·p interpolation between the k-points): 98 s on 4 vCPUs (AMD EPYC)."]}}